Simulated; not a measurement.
{"film": "amorphous In–Ga–Zn oxide (In:Ga:Zn = 3:1:1)", "defect": "an oxygen vacancy", "method": "Plane-wave PAW DFT in VASP 6.6.1, with the potentials In_d, Ga_d_GW, Zn, O and H, at 450 eV, in a periodic amorphous cell of about 72 metal atoms, made self-consistent at the one k-point (¼, ¼, ¼). Each run begins with a rough one in PBEsol, which in a charged cell gives a BRMIX warning, as it starts from neutral atoms. Every run is a single point at a structure that r²SCAN relaxed in our DFT code, in a cell that a learned potential had quenched. A defect's structure is a minimum from a search about one site. It needn't be the lowest there, nor its charge the stable one. The cell has one defect for about 100 O, and a uniform background cancels any charge. Its O are matched to the perfect film's by the least movement, which also names any vacant site, and a distance from the defect is from the nearest of that site and its H. r²SCAN and LAK are meta-GGAs, and HSE06 is a screened hybrid. A shift is a core electron's binding energy, as XPS sees it, less its element's mean in the perfect cell. An initial-state shift has no hole, and is that of the depth of r²SCAN's 1s level, for the metals too. A shift with the hole comes from the cost in total energy of taking an electron from one atom's O 1s, In 3d, Ga 2p or Zn 2p shell and out of the cell, while the valence electrons relax, without spin, and the atoms and the other core electrons are held. That cost less the 1s level's depth is set against its mean over eight O, or two atoms of that metal, drawn at random from the perfect cell, and the difference is added to the initial-state shift. A defect's cell is aligned with the perfect one on the levels of the half of the atoms that lie furthest from the defect. The atoms described are any hydroxyl's O, the nearest metal to any H on metal and, where electrons are trapped, the nearby metal or pair of metals whose spheres gain most s electrons in r²SCAN. Beside an H, those must also match the metals that hold the electrons in our DFT code. If that leaves no O or no metal, the most changed one is added, which is that within 4 Å whose 1s level the defect moves most, up or down. In, Ga and Zn count as bonded to O within 2.65, 2.35 and 2.5 Å, and to H within 2.45, 2.2 and 2.25, and H to O within 1.3.", "film's_making": "The film is modelled by 8 cubic, periodic and stoichiometric cells of 168 atoms, with no surface and no hydrogen of their own. A learned potential cooled each from a melt, at 10 K/ps from 1,900 to 700 K, at no pressure. r²SCAN relaxed the cells to zero pressure, though a cube keeps a shear stress of about 1 GPa, and aged them: it put a vacancy (neutral, and +2) or a proton at each O, or a hydride beside each metal atom, relaxed, undid that and relaxed again, and kept any form that was over 0.04 eV lower with no O–O or metal–metal bond. A wider search can still find lower ones. A sputtered or ALD film isn't made so, and its structure may differ.", "known_errors": "An initial-state shift can have the wrong sign beside a defect: in our first 450 or so defects, r²SCAN's hole added 0.4 to 1.0 eV at a hydroxyl, and took 0.3 to 1.0 eV from a metal with trapped electrons, 0.2 ± 0.1 from a hydride's metal and 0.1 ± 0.2 from an O beside a vacancy. Beside a charged defect that was alone, with no free carriers, the shifts would be roughly 0.2 eV higher for each positive charge and lower for each negative one, which can be 100% of them, and that isn't added. The few drawn atoms leave the zero of the shifts with a hole unsure by about 0.04 eV, or 8% of a shift of 0.5 eV. In five defects' cells, a cutoff of 600 eV or four k-points moved r²SCAN's shifts by at most 0.01 eV, or 2% of their mean size. Between gases, such shifts were within about 5% of those of PySCF with all electrons, though each metal had only two or three gases. No larger cell was tried, and no second code has repeated a film.", "lab_check": "Against hydroxyls' measured O 1s shifts in eight crystalline hydroxides and oxyhydroxides, r²SCAN's were 14% (0.16 eV) off on average, mostly too small, which passes our bar of 25%. LAK's and HSE06's were 12% off. In amorphous InGaZnO₄, ZnGa₂O₄ and ZnAl₂O₄, seven separations of O 1s from a metal's line, less the same in that metal's own oxide, were 92% (0.23 eV) off in r²SCAN, which misses that bar, though the sources themselves scatter by 0.1 to 0.3 eV. The shifts of metal–metal bonds in GaSe and InSe had the right sign and were 33% too small, but are too few for a test. No shift at a vacancy or a hydride was checked.", "series": "XPS shifts: oxygen vacancies in amorphous In–Ga–Zn oxide (In:Ga:Zn = 3:1:1)", "cell": {"name": "cell 5, site 107", "atoms_with_no_defect": "In42 Ga14 Zn14 O98", "side_Å": 13.07, "film's_density_g/cm³": 6.27}, "charge": "+2", "metals_about_the_vacant_site_in_the_perfect_film": "In3Zn", "atoms_within_4_Å_of_the_defect_or_described_below,_by_their_numbers_in_this_cell,_xyz_in_Å": "the vacant site: 0.00 0.00 0.00; In 31: -1.06 0.04 1.97; In 24: -1.61 -1.33 -1.12; O 77: 0.47 -1.57 -1.85; Zn 59: 0.14 2.52 -0.85; O 95: -2.56 -0.63 0.63; In 5: 2.09 -1.70 -0.54; O 93: -1.41 2.04 1.45; Zn 68: 2.25 1.14 1.43; O 104: 0.87 0.50 2.73; O 127: 1.32 1.62 -2.08; O 88: 2.99 0.26 -0.13; O 74: -1.48 0.27 -2.61; O 126: 1.20 2.82 0.75; O 96: 2.04 -2.07 1.57; O 137: -1.01 -3.20 -0.34; In 19: 0.53 -0.02 -3.41; O 92: -0.61 -2.10 2.70; O 110: -1.46 3.20 -1.65; Zn 57: -0.37 -3.63 1.47", "atoms": [{"line": "O 1s of atom 77", "is": "the most changed O within 4 Å", "neighbours_(and_how_many_O_each_metal_has)": "In at 2.08 Å (5 O), In at 2.20 Å (6 O), In at 2.22 Å (5 O), In at 2.34 Å (5 O)", "from_the_defect_Å": 2.47, "in_the_perfect_film": "In at 2.12 Å (5 O), In at 2.15 Å (5 O), In at 2.18 Å (6 O), In at 2.36 Å (6 O)", "moved_from_there_Å": 0.28, "initial-state_shift_in_r²SCAN_eV": 0.79, "of_which_the_change_from_the_perfect_film_eV": 0.49, "shift_with_the_hole_eV": {"r²SCAN": 0.5, "LAK": 0.51, "HSE06": 0.56}}, {"line": "Zn 2p of atom 59", "is": "the most changed metal within 4 Å", "neighbours": "O at 1.91, 1.93 and 1.94 Å; nearest metal Zn at 3.14 Å", "from_the_defect_Å": 2.66, "in_the_perfect_film": "O at 2.00, 2.01, 2.02 and 2.07 Å; nearest metal Zn at 3.22 Å", "moved_from_there_Å": 0.59, "initial-state_shift_in_r²SCAN_eV": 0.78, "of_which_the_change_from_the_perfect_film_eV": 0.8, "shift_with_the_hole_eV": {"r²SCAN": 0.7, "LAK": 0.71, "HSE06": 0.76}}], "other_atoms_within_4_Å": {"columns": "the atom (and its neighbours), its distance from the defect in Å, its initial-state shift in r²SCAN, and the change in that from the perfect film, in eV", "rows": ["In 31 (5 O, was 6 O) 2.23 0.55 0.65", "In 24 (5 O, was 6 O) 2.37 0.42 0.38", "O 95 (In3Zn) 2.71 1.00 0.47", "In 5 (5 O) 2.75 0.34 0.02", "O 93 (In2Ga) 2.87 -0.05 0.29", "Zn 68 (4 O) 2.90 0.19 0.05", "O 104 (In2Zn) 2.91 0.33 0.27", "O 127 (In2Zn2) 2.95 0.06 0.14", "O 88 (In3Zn) 3.00 -0.03 0.11", "O 74 (In3Ga) 3.01 0.48 0.17", "O 126 (In2Zn2) 3.15 0.59 0.24", "O 96 (In2Ga) 3.30 -0.05 -0.03", "O 137 (In3Zn) 3.37 0.26 0.10", "In 19 (6 O) 3.45 -0.10 0.12", "O 92 (In2GaZn) 3.47 0.38 0.17", "O 110 (In2Zn) 3.88 0.55 0.22", "Zn 57 (4 O) 3.94 0.04 0.03"]}, "initial-state_shifts_in_r²SCAN_of_the_cell's_97_O": {"mean_change_from_the_perfect_film_of_the_12_within_4_Å_eV": 0.22, "greatest_eV": {"here": 1.0, "at_the_same_sites_in_the_perfect_film": 0.72}, "number_over_+0.8_eV": {"here": 1, "at_the_same_sites_in_the_perfect_film": 0}}, "rough_addition_to_the_shifts_beside_the_defect_if_it_were_alone,_with_no_background_or_free_carriers,_as_a_point_charge_in_the_film's_calculated_static_permittivity_eV": 0.37, "mean_seconds_for_one_hole_on_16_vCPUs,_with_the_last_two_starting_from_r²SCAN's_orbitals": {"the start in PBEsol": 248, "r²SCAN": 466, "LAK": 534, "HSE06": 2626}, "run_times": ["r²SCAN ground state, with core levels and field gradients, in VASP, 2 runs (167 to 168 atoms): 960 to 1,169 s each on 16 vCPUs (AMD EPYC, Intel Xeon).", "single points with a core hole in r²SCAN, then LAK, then HSE06, in VASP, 2 runs (167 atoms): 3,328 to 4,425 s each on 16 vCPUs (AMD EPYC).", "LAK ground state, with core levels and field gradients, in VASP (167 atoms): 1,023 s on 16 vCPUs (AMD EPYC).", "HSE06 ground state, with core levels and field gradients, in VASP (167 atoms): 2,799 s on 16 vCPUs (AMD EPYC)."]}